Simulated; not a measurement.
{"material": "amorphous SiO₂/largely crystalline HfO₂ with an oxide layer of 75% Ge and 25% Be", "family": "dipole layers between amorphous silica and largely crystalline hafnia", "design": {"dopant": "Ge", "codopant": "Be", "share": 25}, "added_cations_1e14_per_cm2": {"Be": 1.81, "Ge": 5.44}, "method": "Learned potentials made this structure. NEP89 quenched the two films, and PET-MAD relaxed them, and then, with every mass set to 25 u, melted the middle of the stack at 5000 K, held it at 3200 K for 4.5 ps, cooled it to 1400 K in 9 ps and then to 100 K, and relaxed it. r²SCAN at 500 eV (PAW, Γ point, dipole correction) then relaxed it for up to 12 steps, towards 0.12 eV/Å. Atoms tagged 0 stayed where the potentials put them, and those tagged 2 moved as one body. The undoped stacks' and crystalline oxides' values were calculated beforehand in the DFT code, with the same PAW files. A threshold shift is the vacuum step of a blank, which is the same stack with a layer of HfO₂, less this stack's.", "check_against_measurements": "This method missed its check: for six elements, differences between mean shifts were 0.32 V off, where 0.25 was allowed and predicting no change gives 0.44. That supports a large change's direction, and not its size. The other quantities are unchecked. No measured shift was compared for Be. No measured shift was compared for Ge.", "limits": "There is no silicon channel, gate metal or fixed charge, and the layer was put at the interface by hand. The potentials have no explicit long-range electrostatics. PET-MAD's energies favour large dipoles more than r²SCAN's do, so it probably exaggerates differences between layers. The slab's free faces can set its gap. The melt's height is fixed by an assumed volume for each oxide, which the added thickness mostly repeats.", "note": "This is one small glass. Its step scatters from glass to glass by 0.6 to 1.2 V, depending on the layer, so only the mean of many is a prediction. A state's shares are as the DFT code divides it among the atoms, and another division would give other shares.", "zero_of_the_shifts": "The blank only adds HfO₂ to HfO₂, which should shift nothing, yet its vacuum step lies 0.26 ± 0.05 V from that of the stack with no layer, for an unknown cause. So the zero of these shifts is unsure by about that much, and those from the blank were mostly more negative than the measured ones. This layer's mean shift is negative from the blank and positive from the stack with no layer, so the calculation doesn't show which way it moves a threshold.", "threshold_shift_of_all_cells_V": {"mean": -0.013, "standard_error": 0.083, "cells": 125, "mean_from_the_stack_with_no_layer": 0.26}, "r2SCAN": {"vacuum_step_hafnia_less_silica_eV": -3.112, "slab_gap_eV": 2.423, "highest_filled_state_shares": {"O": 0.93, "Si": 0.05, "Hf": 0.0, "Ge": 0.0, "Be": 0.02}, "lowest_empty_state_shares": {"O": 0.51, "Si": 0.0, "Hf": 0.27, "Ge": 0.21, "Be": 0.0}, "threshold_shift_V": 2.146, "largest_force_left_eV_per_angstrom": 0.07, "dopants": {"Be": {"effective_coordination_number": 2.78, "oxygen_bond_angstrom": 1.52, "share_of_its_oxygens_on_Si": 0.67, "share_of_its_oxygens_on_Hf": 0.0}, "Ge": {"effective_coordination_number": 4.11, "oxygen_bond_angstrom": 1.776, "share_of_its_oxygens_on_Si": 0.35, "share_of_its_oxygens_on_Hf": 0.52}}, "Si_O_Si_bridges": 41, "oxygens_on_one_Si": 14, "O_O_bonds": 0}, "HSE06_on_that_structure": {"vacuum_step_hafnia_less_silica_eV": -3.255, "slab_gap_eV": 3.575}, "structure_from_the_learned_potentials": {"cell_angstrom": [10.5, 10.5, 29.0], "elements": "O Si Si Si O O O Si O O O O O O O Si O O Si Si O O Si O O Si O O Si O Si O Si O Si O O O Si O O O O O Si Si O O O Si O O O O Si O O Si O O O O O Si O Si O Si Si Si O O O O Hf O O O Hf Hf O Hf O Hf Hf O O Hf O O O O Hf O O O O Hf Hf O O O Hf O O Hf O O O O Hf O Hf Hf O O Hf Hf Hf O O O O O O O O O Hf O O Hf Hf Hf Hf O O O O Hf O O O O Ge Be Ge O O O O O O O O Ge O O O O O Ge Ge O Ge Be", "tags": "0001010110010101001110110111000101111000000100001001010101111010110001011212121111122222121211121222222211212221121212112122121111212212112221111111111111111111111111", "positions_angstrom": [[7.743, 0.365, 5.742], [9.655, 6.299, 8.361], [7.18, 1.645, 6.618], [9.227, 6.091, 11.471], [1.966, 5.513, 5.944], [3.095, 4.038, 9.995], [10.245, 7.582, 7.576], [2.265, 9.341, 10.483], [9.692, 0.514, 10.502], [6.762, 8.245, 5.548], [7.498, 1.3, 8.196], [0.695, 2.641, 11.042], [8.402, 5.485, 7.711], [7.499, 8.97, 14.108], [0.429, 5.288, 8.283], [0.5, 3.497, 12.392], [3.124, 0.401, 6.969], [3.268, 7.054, 7.707], [2.22, 6.836, 14.752], [3.974, 5.115, 10.841], [7.662, 5.623, 11.425], [9.973, 4.476, 5.991], [6.468, 5.434, 12.482], [2.788, 7.879, 13.541], [5.882, 6.712, 7.535], [2.781, 7.556, 11.909], [9.266, 7.326, 12.57], [7.23, 10.136, 10.277], [1.796, 0.036, 7.839], [5.55, 1.588, 6.418], [4.544, 6.226, 8.293], [1.409, 8.066, 11.163], [3.195, 3.532, 8.385], [9.466, 6.594, 9.945], [2.537, 3.973, 14.604], [3.277, 10.432, 13.945], [10.271, 2.692, 13.608], [1.057, 1.199, 8.733], [6.973, 10.341, 8.744], [4.412, 6.795, 5.409], [4.245, 4.676, 7.911], [9.366, 8.758, 5.557], [4.045, 2.17, 8.494], [5.207, 4.656, 11.803], [7.913, 9.271, 6.137], [8.308, 4.665, 6.313], [7.144, 5.593, 5.51], [2.264, 9.379, 8.884], [3.83, 3.032, 15.021], [2.872, 6.86, 6.129], [5.365, 10.351, 8.386], [4.649, 6.261, 9.886], [7.734, 9.245, 7.786], [3.659, 8.747, 11.192], [6.051, 6.814, 5.924], [1.98, 3.764, 13.107], [7.751, 3.126, 6.287], [7.606, 0.122, 14.016], [8.073, 0.592, 12.617], [1.797, 0.263, 11.051], [0.719, 6.52, 14.228], [1.903, 3.441, 7.373], [10.212, 4.875, 11.958], [0.908, 4.65, 6.85], [2.989, 5.989, 11.793], [6.468, 7.773, 14.454], [0.64, 10.018, 6.868], [0.274, 8.526, 6.376], [4.538, 0.976, 7.536], [0.599, 1.172, 10.334], [1.712, 7.989, 5.739], [6.123, 0.638, 14.517], [0.628, 7.53, 19.905], [2.064, 5.766, 21.77], [9.559, 2.277, 19.473], [10.037, 2.27, 21.564], [0.662, 9.418, 13.681], [2.065, 9.266, 21.773], [4.28, 2.28, 19.605], [4.314, 5.681, 19.501], [5.894, 0.614, 19.874], [9.648, 5.755, 19.429], [3.13, 9.183, 17.976], [3.531, 9.265, 23.17], [6.195, 0.522, 22.068], [7.31, 2.273, 21.771], [4.782, 5.771, 21.586], [6.195, 7.52, 22.069], [1.403, 3.67, 15.768], [4.826, 0.519, 23.543], [2.223, 7.635, 16.109], [7.641, 4.022, 23.587], [9.859, 9.22, 19.454], [5.228, 2.581, 17.829], [0.563, 4.012, 19.9], [7.308, 9.271, 21.774], [3.378, 7.473, 19.668], [3.53, 2.264, 23.17], [8.787, 2.27, 23.151], [10.08, 7.52, 23.518], [7.639, 0.523, 23.586], [10.036, 5.769, 21.563], [3.529, 5.765, 23.168], [4.782, 9.27, 21.587], [7.118, 6.73, 15.602], [1.905, 0.256, 18.022], [2.382, 7.514, 23.587], [3.342, 0.506, 19.613], [2.383, 4.015, 23.586], [4.826, 7.516, 23.544], [0.951, 0.515, 22.051], [0.557, 0.647, 16.326], [1.94, 7.412, 18.1], [0.95, 4.015, 22.049], [10.453, 2.765, 17.748], [2.382, 0.515, 23.591], [6.938, 3.973, 18.241], [8.787, 5.769, 23.151], [1.609, 4.075, 18.13], [3.156, 3.918, 19.674], [10.081, 4.017, 23.519], [5.916, 7.558, 19.896], [10.078, 0.52, 23.519], [4.826, 4.019, 23.545], [5.763, 3.954, 19.938], [4.783, 2.272, 21.588], [5.687, 5.808, 18.076], [8.576, 7.633, 19.412], [4.54, 9.25, 19.457], [8.68, 9.83, 17.67], [2.065, 2.264, 21.773], [6.994, 7.33, 18.15], [0.95, 7.516, 22.049], [8.786, 9.269, 23.151], [10.127, 2.596, 15.548], [7.309, 5.77, 21.772], [8.163, 5.672, 17.958], [8.522, 3.978, 19.692], [7.64, 7.52, 23.585], [6.195, 4.021, 22.069], [10.036, 9.27, 21.564], [4.179, 0.486, 16.406], [8.732, 0.633, 15.206], [0.649, 0.558, 19.65], [7.478, 4.92, 15.312], [2.166, 9.465, 13.725], [4.682, 10.2, 14.873], [6.463, 3.981, 16.303], [3.094, 5.488, 14.76], [2.965, 5.619, 17.907], [5.185, 8.517, 15.154], [9.033, 4.213, 15.648], [6.037, 6.874, 13.172], [0.592, 9.097, 17.837], [2.716, 2.241, 17.677], [10.247, 7.96, 13.876], [8.582, 0.352, 19.926], [9.609, 8.337, 15.523], [7.063, 4.536, 13.681], [0.467, 5.801, 17.942], [6.225, 9.395, 18.113], [7.285, 0.312, 18.669], [9.74, 9.943, 16.197], [7.782, 1.978, 18.197], [4.131, 2.225, 16.508], [8.34, 0.236, 11.137]]}, "structure_after_r2SCAN": {"cell_angstrom": [10.5, 10.5, 29.0], "elements": "O Si Si Si O O O Si O O O O O O O Si O O Si Si O O Si O O Si O O Si O Si O Si O Si O O O Si O O O O O Si Si O O O Si O O O O Si O O Si O O O O O Si O Si O Si Si Si O O O O Hf O O O Hf Hf O Hf O Hf Hf O O Hf O O O O Hf O O O O Hf Hf O O O Hf O O Hf O O O O Hf O Hf Hf O O Hf Hf Hf O O O O O O O O O Hf O O Hf Hf Hf Hf O O O O Hf O O O O Ge Be Ge O O O O O O O O Ge O O O O O Ge Ge O Ge Be", "tags": "0001010110010101001110110111000101111000000100001001010101111010110001011212121111122222121211121222222211212221121212112122121111212212112221111111111111111111111111", "positions_angstrom": [[7.743, 0.365, 5.742], [9.655, 6.299, 8.361], [7.18, 1.645, 6.618], [8.891, 6.048, 11.345], [1.966, 5.513, 5.944], [2.948, 4.018, 9.955], [10.245, 7.582, 7.576], [2.171, 9.327, 10.481], [9.647, 0.322, 10.39], [6.762, 8.245, 5.548], [7.498, 1.3, 8.196], [0.401, 2.567, 10.988], [8.402, 5.485, 7.711], [7.106, 8.848, 13.93], [0.429, 5.288, 8.283], [0.062, 3.432, 12.29], [3.124, 0.401, 6.969], [3.268, 7.054, 7.707], [1.75, 6.721, 14.668], [3.802, 5.094, 10.799], [7.328, 5.608, 11.211], [9.973, 4.476, 5.991], [6.218, 5.372, 12.344], [2.397, 7.773, 13.526], [5.882, 6.712, 7.535], [2.551, 7.501, 11.885], [8.853, 7.25, 12.467], [7.156, 10.059, 10.271], [1.796, 0.036, 7.839], [5.55, 1.588, 6.418], [4.544, 6.226, 8.293], [1.245, 8.051, 11.068], [3.195, 3.532, 8.385], [9.34, 6.61, 9.91], [1.98, 3.875, 14.571], [2.77, 10.366, 14.049], [9.772, 2.64, 13.49], [1.057, 1.199, 8.733], [6.973, 10.341, 8.744], [4.412, 6.795, 5.409], [4.245, 4.676, 7.911], [9.366, 8.758, 5.557], [4.045, 2.17, 8.494], [4.969, 4.519, 11.769], [7.913, 9.271, 6.137], [8.308, 4.665, 6.313], [7.144, 5.593, 5.51], [2.264, 9.379, 8.884], [3.211, 2.839, 14.88], [2.872, 6.86, 6.129], [5.365, 10.351, 8.386], [4.543, 6.246, 9.903], [7.734, 9.245, 7.786], [3.498, 8.702, 11.292], [6.051, 6.814, 5.924], [1.48, 3.752, 13.063], [7.751, 3.126, 6.287], [7.225, -0.014, 13.76], [8.028, 0.453, 12.527], [1.701, 0.248, 11.061], [0.275, 6.4, 14.095], [1.903, 3.441, 7.373], [9.798, 4.792, 11.84], [0.908, 4.65, 6.85], [2.802, 5.942, 11.761], [6.063, 7.677, 14.307], [0.64, 10.018, 6.868], [0.274, 8.526, 6.376], [4.538, 0.976, 7.536], [0.498, 1.101, 10.284], [1.712, 7.989, 5.739], [5.679, 0.497, 13.937], [-0.218, 7.377, 19.746], [1.176, 5.62, 21.603], [8.745, 2.116, 19.306], [9.149, 2.125, 21.396], [0.236, 9.302, 13.615], [1.176, 9.121, 21.606], [3.498, 2.143, 19.416], [3.546, 5.562, 19.314], [5.063, 0.501, 19.652], [8.868, 5.612, 19.248], [2.347, 9.191, 17.804], [2.642, 9.119, 23.003], [5.306, 0.376, 21.902], [6.422, 2.127, 21.604], [3.894, 5.625, 21.419], [5.306, 7.374, 21.902], [0.82, 3.539, 15.71], [3.937, 0.373, 23.376], [1.646, 7.54, 16.014], [6.752, 3.876, 23.42], [9.002, 9.058, 19.304], [4.448, 2.668, 17.688], [-0.263, 3.885, 19.732], [6.419, 9.126, 21.607], [2.56, 7.375, 19.459], [2.642, 2.119, 23.004], [7.899, 2.124, 22.984], [9.191, 7.375, 23.351], [6.751, 0.377, 23.419], [9.147, 5.624, 21.396], [2.641, 5.619, 23.001], [3.894, 9.125, 21.42], [6.616, 6.644, 15.513], [1.058, 0.193, 17.994], [1.494, 7.369, 23.42], [2.505, 0.394, 19.573], [1.494, 3.87, 23.419], [3.937, 7.371, 23.377], [0.062, 0.37, 21.884], [-0.05, 0.466, 16.174], [1.166, 7.295, 17.926], [0.062, 3.869, 21.882], [9.853, 2.442, 17.667], [1.494, 0.369, 23.424], [6.166, 3.856, 18.042], [7.899, 5.623, 22.984], [0.865, 3.932, 17.968], [2.339, 3.756, 19.489], [9.192, 3.871, 23.352], [5.052, 7.364, 19.722], [9.19, 0.374, 23.352], [3.937, 3.873, 23.378], [4.96, 3.85, 19.793], [3.895, 2.126, 21.421], [4.912, 5.661, 17.872], [7.738, 7.481, 19.262], [3.726, 9.142, 19.28], [7.923, 9.693, 17.487], [1.177, 2.118, 21.606], [6.206, 7.18, 17.953], [0.061, 7.37, 21.882], [7.898, 9.124, 22.984], [9.55, 2.376, 15.382], [6.421, 5.625, 21.605], [7.41, 5.549, 17.78], [7.727, 3.828, 19.483], [6.752, 7.374, 23.418], [5.306, 3.875, 21.902], [9.147, 9.124, 21.396], [4.244, 0.448, 16.256], [8.156, 0.509, 15.107], [-0.215, 0.381, 19.603], [7.027, 4.824, 15.236], [1.729, 9.348, 13.727], [4.34, 10.137, 14.661], [5.845, 3.913, 16.064], [2.594, 5.36, 14.795], [2.198, 5.495, 17.765], [4.794, 8.449, 14.99], [8.475, 3.971, 15.719], [5.669, 6.767, 13.034], [-0.208, 8.975, 17.711], [2.1, 1.952, 17.469], [9.813, 7.858, 13.775], [7.723, 0.19, 19.756], [9.109, 8.174, 15.398], [6.96, 4.568, 13.535], [-0.28, 5.65, 17.782], [5.474, 9.206, 18.001], [6.481, 0.172, 18.452], [9.117, 9.768, 16.102], [6.994, 1.837, 18.001], [3.546, 2.023, 16.339], [8.314, 0.096, 11.065]]}, "run_times": ["melt and quench of 2 cells with the learned potential PET-MAD, 64 runs (166 atoms): 2,776 to 7,722 s each on 4 vCPUs (AMD EPYC, Intel Xeon).", "r²SCAN relaxation, 128 runs (166 atoms): 108 to 814 s each on 16 vCPUs (AMD EPYC, Intel Xeon).", "HSE06 single point, 4 runs (166 atoms): 473 to 689 s each on 16 vCPUs (AMD EPYC)."]}